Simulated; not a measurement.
{"formula": "Na3Er2TmO6", "space_group": "C2/m", "property": "refractive index and optical absorption", "method": {"name": "r²SCAN by independent particles, moved to HSE06's gap, without excitons, local fields, phonons or spin–orbit coupling", "program": "our DFT code", "known_error": "We have no test with 4f electrons held in the core, and in our tests on 54 other crystals with direct gaps over 1.2 eV, it missed the refractive index measured below the gap by 3% on average."}, "notes": ["The 4f electrons of Er and Tm are held in the core, so every transition from or to them is missing, and the real crystal can absorb light below these onsets.", "The remaining notes are on the crystal's structure and ground state.", "Er and Tm are calculated as trivalent, with their 4f electrons held in the core, so those moments and levels are left out. Their PAW files are pslibrary's, regenerated with an added f projector that was set by agreement with VASP.", "Tm's empty 4f level may really lie below the conduction band, and narrow the gap.", "The gap in r²SCAN is usually too narrow, unless a real 4f level lies inside it."], "structure": {"cell": {"a": 5.8, "b": 10.047, "c": 5.809, "beta": 109.44}, "sites": [["Na", "2a", 0, 0, 0], ["Na", "4g", 0, 0.334, 0], ["Er", "4h", 0, 0.1667, 0.5], ["Tm", "2d", 0, 0.5, 0.5], ["O", "4i", 0.2386, 0, 0.7107], ["O", "8j", 0.2361, 0.3342, 0.7109]], "relaxed_in": "r²SCAN", "starting_structure": "a calculated one from the Alexandria database"}, "values": {"refractive_index_at_long_wavelengths": 1.8, "electronic_permittivity": 3.24, "refractive_index_at_589_nm": 1.83, "refractive_index_at_589_nm_by_polarisation": {"perpendicular to the ab plane": 1.76, "along b": 1.86, "along a": 1.86}, "birefringence_at_long_wavelengths": 0.088, "birefringence_at_589_nm": 0.093, "abbe_number": 43, "onset_of_direct_absorption_at_1_per_μm_eV": 5.89, "onset_above_band_gap_eV": 0.0, "onset_of_direct_absorption_at_10_per_μm_eV": 6.55, "direct_absorption_at_589_nm_per_μm": 0, "efficiency_of_an_ideal_solar_cell_0.5_μm_thick_by_direct_absorption_percent": 0.0}, "ground_state": {"method": "r²SCAN", "program": "our DFT code", "energy_above_hull_meV_per_atom": 5, "magnetic_order_without_4f_moments": "none"}, "notes_on_the_results": {"notes": ["Every transition is moved up by 0.88 eV, which makes the least direct gap 5.89 eV, as in HSE06. That is also its band gap.", "The transition across r²SCAN's least direct gap, at Γ, is allowed: its Kane energy 2|p|²/m is 5.88 eV, as a mean over polarisations. That is summed over the 2 transitions within about 0.03 eV of the lowest.", "Some polarisation reaches 1 per μm at 5.89 eV, and at 6.06 eV all of them do, a spread of 0.17 eV. The first polarisation lies along a and the last perpendicular to the ab plane, 90° apart.", "Up to 13 eV, the mean ε₂, smoothed by 0.1 eV, has peaks of 4.1 at 7.3 eV, 3.7 at 8.7 eV, 4.1 at 9.5 eV and 3.8 at 10.6 eV.", "The onsets share the error of HSE06's gap. In our tests on crystals other than halides to which it gave 4 to 6 eV, HSE06 missed 14 measured band gaps by 0.4 eV on average, nearly always too narrow, and 28 edges of absorption by as much, either way."]}, "run_times": {"this_property": ["Our DFT code, HSE06 single point with band energies (12 atoms, 36 k-points, bands at 5 k-points): 69 s on 16 vCPUs (Intel Xeon).", "Our DFT code, r²SCAN single point with independent-particle optics (12 atoms, 5×5×5 k-mesh, 99 bands, k·p interpolation between the k-points): 2.1 min on 4 vCPUs (Intel Xeon).", "Our DFT code, r²SCAN single point with independent-particle optics (12 atoms, 5×5×5 k-mesh, 1 k-point for the optics, 38 empty bands): 30 s on 4 vCPUs (Intel Xeon).", "Together these used 29 vCPU-minutes."]}}